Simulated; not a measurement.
{"formula": "Rh5GeB2", "space_group": "Immm", "property": "electric field gradients and quadrupole couplings", "method": {"name": "r²SCAN", "program": "dft", "known_error": "In our tests on 74 crystals, 83 quadrupole couplings of various elements lay typically 10% from the measured ones, and within 25% four times in five, though small ones can be far off."}, "notes": ["The gradients are for atoms at rest. Vzz is the tensor's principal value of largest size. A coupling is the size of eQVzz/h, for the isotope's tabulated quadrupole moment Q (Stone, IAEA, INDC(NDS)-0833, 2021). A site's number counts its element's sites in the structure's order."], "caution": "Some of these results are doubtful; see the notes after them.", "values": {"sites": {"Rh1": {"Vzz_1e21_V_per_m2": 10.3, "asymmetry": 0.69}, "Rh2": {"Vzz_1e21_V_per_m2": -7.44, "asymmetry": 0.92}, "Ge": {"Vzz_1e21_V_per_m2": 7.04, "asymmetry": 0.48, "isotope": "73Ge", "quadrupole_coupling_size_MHz": 33.3, "highest_NQR_line_MHz": 5.45}, "B": {"Vzz_1e21_V_per_m2": 0.17, "asymmetry": 0.21, "Vzz_axis": "along c (towards a neighbouring Rh)", "isotope": "11B", "quadrupole_coupling_size_MHz": 0.164, "highest_NQR_line_MHz": 0.083}}}, "structure": {"cell": {"a": 3.15, "b": 5.457, "c": 11.503}, "sites": [["Rh", "2a", 0, 0, 0], ["Rh", "8l", 0, 0.2537, 0.3481], ["Ge", "2d", 0.5, 0, 0.5], ["B", "4i", 0, 0, 0.2006]], "relaxed_in": "r²SCAN", "starting_structure": "a calculated one from the Alexandria database"}, "ground_state": {"method": "r²SCAN", "program": "dft", "energy_above_hull_meV_per_atom": 85, "magnetic_order": "none"}, "notes_on_the_results": {"notes": ["By Löwdin's projections, B's p orbital along the axis of Vzz holds 0.83 electrons, and the two across it 0.82 each on average. These counts move charge from anions to cations, so they compare only between sites with like neighbours, and to about 0.03 electron. In our tests an imbalance of under 0.2 electron followed the gradient poorly.", "At Rh1, Rh2 and Ge, a coarser mesh of k-points may change the gradient by up to a quarter, or by 0.04 × 10²¹ V/m² where it is small.", "Where the asymmetry is near 1, Vzz's sign and axis say little."]}, "run_times": {"this_property": ["r²SCAN single point with electric field gradients, 2 runs (8 atoms): 11 s (2,000 k-points) and 19 s (4,096 k-points) on 16 vCPUs (AMD EPYC).", "r²SCAN single point (8 atoms, 1,024 k-points): 29 s on 4 vCPUs (Intel Xeon).", "Together these used 9.9 vCPU-minutes."]}}